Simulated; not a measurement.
{"formula": "BaCu3P3", "space_group": "Pm-3n", "property": "orbital make-up of the electronic states", "method": {"name": "r²SCAN, with Löwdin's projections of the states", "program": "our DFT code", "known_error": "In our tests on 61 crystals, our DFT code and VASP agreed within 0.05 eV on a centre and 1 point on a share nine times in ten, but another choice of orbitals often changes a share by 10 to 60% of itself, and typically moves a centre by 0.1 eV, or by 0.3 for an early metal's d and 0.7 for a metal's p."}, "notes": ["Our DFT code projects the states on free atoms' orbitals, made orthogonal by Löwdin's method, and our own script averages over energy, so counts and shares are approximate.", "A shell's centre is the mean energy of the middle 80% of its filled states, over all its element's atoms, and its marks are the means around their 10% and 90% points. Its count includes its share of the bonds, so a formally empty shell has one too.", "Energies are from the Fermi level, and states are counted down to −12 eV, or −17 for Ba 5p and P 3p. A shell may have gaps between its marks, so its centre is a mean and needn't be a level. Weight in a distant band can pull a mark far out, and the centre too.", "Densities of states are of both spins, and are converged to about 5%, except beside narrow peaks and in dips. Those at the Fermi level are averaged over about 0.1 eV, so beside a steep edge they take in its tail.", "The rest of the states lies in shells that aren't named, such as most elements' outer s, or in no orbital, as between the atoms. Most metals' empty p shells aren't projected on, so their neighbours' counts and shares take in part of that weight.", "The empty d shell of Ba is projected on for the shares, and not for the counts.", "The d shell of Ba is wide enough to take in part of the neighbours' states, so its weight at the Fermi level can be too high.", "These states are calculated without spin–orbit coupling, which would split Ba 5p."], "structure": {"cell": {"a": 6.414}, "sites": [["Ba", "2a", 0, 0, 0], ["Cu", "6c", 0.25, 0, 0.5], ["P", "6d", 0.25, 0.5, 0]], "relaxed_in": "r²SCAN", "starting_structure": "a calculated one from the Alexandria database"}, "values": {"filled_shells": {"Ba 5p": {"electrons_per_atom": 6.0, "centre_eV": -13.35, "lower_mark_eV": -13.6, "upper_mark_eV": -12.4}, "Cu 3d": {"electrons_per_atom": 9.6, "centre_eV": -3.63, "lower_mark_eV": -4.7, "upper_mark_eV": -2.1}, "P 3p": {"electrons_per_atom": 4.2, "centre_eV": -3.17, "lower_mark_eV": -5.7, "upper_mark_eV": -0.6}}, "states_at_the_fermi_level_per_eV_per_atom": 0.45, "mean_states_per_eV_per_atom_in_ranges_from_the_fermi_level": {"−1.5 to 0 eV": 0.59, "−0.3 to 0 eV": 0.51, "0 to 0.3 eV": 0.41, "0 to 1.5 eV": 0.29}, "shares_at_the_fermi_level_percent": {"P 3p": 64, "Cu 3d": 23, "Ba 5d": 4, "the rest": 9}, "states_at_the_fermi_level_per_eV_per_atom_of_its_element": {"Ba 5d": 0.14, "Cu 3d": 0.24, "P 3p": 0.67}}, "ground_state": {"method": "r²SCAN", "program": "our DFT code", "energy_above_hull_meV_per_atom": 68, "magnetic_order": "none"}, "notes_on_the_results": {"notes": ["Within 1.5 eV of the Fermi level the density of states, per eV and atom and averaged over about 0.1 eV, is highest (1.00) at −1.20 eV. It stays above half of that from −1.48 to −0.88 eV. Within 1.5 eV of the Fermi level it is lowest (0.14) at +0.95 eV."]}, "run_times": {"this_property": ["Our DFT code, r²SCAN single point with density of states, 2 runs (14 atoms, 6×6×6 k-mesh, 10×10×10 k-mesh for the density of states): 9 to 40 s each on 16 vCPUs.", "Of these, the runs added for the analysis of the shells (methods run: r²SCAN) used 11 vCPU-minutes.", "Of these, the runs added for the analysis of the Fermi level (methods run: r²SCAN) used 2.4 vCPU-minutes.", "A calculation may also rest on runs that weren't added for it."]}}